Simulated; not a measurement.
{"formula": "YFeSn2", "space_group": "P-1", "property": "relaxed structure and formation energy", "method": {"name": "r²SCAN", "program": "dft", "known_error": "On magnetic metals in our tests, it missed measured formation enthalpies by 0.08 eV per atom and volumes by 2% on average. Its competing phases and elements may have used any of our builds. Put on one zero, their energies agreed within 0.13 meV per atom in nine of ten, but about one magnetic run in fifty ended in another state."}, "notes": ["DFT took every step of the relaxation. No distortion of lower symmetry was looked for, except any that an order of spins or orbitals brings, so the crystal may be unstable against one.", "The values with spin–orbit coupling rest on a further run, with no atom moved and the spins started along c. All the others leave it out.", "The hull is built from a list of measured and predicted phases of these elements, in the same method. Most of those were relaxed by a learned potential and then loosely by DFT, which in a few left the potential's cell as it was.", "In our tests the cohesive energies of 22 transition metals missed by 0.4 eV per atom on average, and a compound carries its elements' errors in proportion.", "The states at the Fermi level are averaged over about 0.1 eV.", "A label such as Sn1 counts that element's sites, in the structure's order.", "The formation energy is relative to hcp Y (ferromagnetic in r²SCAN, unlike the real metal; the moments lower that metal by about 40 meV per Y atom), ferromagnetic bcc Fe and grey Sn.", "Our list of phases has no other structure of this formula, so none was compared.", "r²SCAN puts the magnetic metals Cr, Fe and Co too low in energy beside many of their compounds, so one that has been made can seem unstable, most of all where that element is among its competing phases. In our tests, the formation energies of CoSb, Co₂P, Zr₂Co, HfCo₂, FeGe, FeSi and Cr₃Si lay about 0.1 to 0.2 eV per atom above measured ones, but those of Pt's alloys with Cr or Fe (CrPt₃, FePt, FePt₃ and Fe₃Pt) lay about as far below. r²SCAN puts grey tin, the reference for Sn, about 0.1 eV per atom too far below white tin, the metal (against the real difference in Mehl et al., arXiv:2010.07168). So a metal's formation energy can be about 0.1 eV too high for each Sn atom, as our fit to measured intermetallics also finds, with a wide scatter. That changes its energy above the hull only where elemental Sn is a competing phase.", "r²SCAN can give a metal moments that are too large, or that the real one lacks, and can choose the wrong order."], "caution": "Some of these results are doubtful; see the notes after them.", "values": {"formation_energy_eV_per_atom": -0.252, "energy_above_hull_meV_per_atom": 227, "cohesive_energy_eV_per_atom": 4.08, "band_gap_eV": 0.0, "states_at_fermi_level_per_eV_per_atom": 0.27, "unenhanced_sommerfeld_coefficient_mJ_per_K2_per_mol_of_atoms": 0.64, "density_g_per_cm3": 6.78, "volume_Å3_per_atom": 23.39, "magnetic_order": "antiferromagnetic", "kind_of_order_is_decided_in_this_method": true, "net_moment_μB_per_formula_unit": 0.0, "formation_energy_with_spin_orbit_eV_per_atom": -0.252, "band_gap_with_spin_orbit_eV": 0.0, "states_at_fermi_level_with_spin_orbit_per_eV_per_atom": 0.28, "dimensions_of_bonding": 3, "is_polar": false, "nearest_neighbours_Å": {"Fe–Sn": 2.51, "Y–Fe": 3.04}, "neighbours": {"Y": "4 Fe at 3.04 to 3.58 Å and 9 Sn at 3.15 to 3.51 Å", "Fe": "5 Sn at 2.51 to 2.76 Å and 4 Y at 3.04 to 3.58 Å", "Sn1": "1 Fe at 2.51 Å, 2 Sn at 2.93 and 3.00 Å and 5 Y at 3.15 to 3.51 Å", "Sn2": "4 Fe at 2.60 to 2.76 Å, 4 Sn at 3.00 to 3.36 Å and 4 Y at 3.26 to 3.37 Å [distorted cuboctahedron]"}, "shortest_distances_of_other_pairs_Å": {"Fe–Fe": 3.97}, "lowest_mixture_of_other_formulas": [{"formula": "YSn2", "space_group": "Cmcm", "share_of_atoms": 0.75, "formation_energy_eV_per_atom": -0.639, "structure_is_from": "the Materials Project"}, {"formula": "Fe", "share_of_atoms": 0.25}], "energy_above_that_mixture_meV_per_atom": 227}, "structure": {"cell": {"a": 4.399, "b": 4.544, "c": 9.437, "alpha": 82.76, "beta": 89.94, "gamma": 89.35}, "sites": [["Y", "2i", 0.247, 0.2077, 0.2607], ["Fe", "2i", 0.2281, 0.3283, 0.8475], ["Sn", "2i", 0.2466, 0.3375, 0.5811], ["Sn", "2i", 0.26, 0.7682, 0.9991]], "relaxed_in": "r²SCAN", "before_relaxation": {"source": "a guess, made by putting other elements into a known structure and scaling its cell", "space_group": "Cmcm", "cell": {"a": 4.496, "b": 17.265, "c": 4.613}, "sites": [["Y", "4c", 0, 0.1049, 0.25], ["Fe", "4c", 0, 0.3136, 0.25], ["Sn", "4c", 0, 0.4551, 0.25], ["Sn", "4c", 0, 0.7481, 0.25]]}}, "notes_on_the_results": {"notes": ["The crystal's relaxation began in space group Cmcm with 8 atoms in the primitive cell, and didn't keep that symmetry.", "Started from a learned potential's guess instead, DFT relaxes the crystal into another form, which isn't clearly lower.", "It has no gap, as the valence and conduction bands overlap, by at least 0.43 eV.", "With spin–orbit coupling it has no gap, as the valence and conduction bands overlap by at least 0.41 eV. Without it there is none, as they overlap by at least 0.43 eV. The two overlaps come from different k-points, so a change in them needn't all be the coupling's."]}, "run_times": {"relaxation_and_ground_state": ["The learned potential PET-OMat, first guess at the structure, which DFT may not use (8 atoms): 12 s on 4 vCPUs (AMD EPYC).", "r²SCAN single point, 22 runs (8 atoms): from 11 s (270 k-points, light settings) to 33 s (280 k-points, spin-polarised, light settings) on 4 vCPUs (AMD EPYC), summing to 7.9 min.", "r²SCAN single point, 42 runs (spin-polarised): from 11 s (8 atoms, 384 k-points, light settings) to 74 s (16 atoms, 280 k-points) on 16 vCPUs (AMD EPYC), summing to 20 min.", "r²SCAN relaxation, 24 runs (spin-polarised): from 11 s (8 atoms, 120 k-points, 5 steps) to 3.9 min (16 atoms, 120 k-points, 15 steps) on 16 vCPUs (AMD EPYC), summing to 31 min.", "r²SCAN single point, 3 runs (8 atoms, spin-polarised, light settings): from 48 s (280 k-points) to 57 s (240 k-points) on 4 vCPUs (AMD EPYC), summing to 2.7 min.", "r²SCAN single point (16 atoms, 140 k-points, spin-polarised, light settings): 25 s on 16 vCPUs (AMD EPYC).", "r²SCAN single point with band energies, 3 runs (16 atoms, 280 k-points, spin-polarised): from 59 s (bands at 15 k-points) to 2.7 min (bands at 364 k-points) on 16 vCPUs (AMD EPYC), summing to 4.8 min.", "r²SCAN single point with density of states (16 atoms, 64 k-points, 512-point k-mesh for the density of states, spin-polarised): 44 s on 16 vCPUs (AMD EPYC).", "r²SCAN+SOC single point with density of states (16 atoms, 64 k-points, 512-point k-mesh for the density of states): 4.0 min on 16 vCPUs (AMD EPYC).", "r²SCAN+SOC single point with band energies (16 atoms, 64 k-points, bands at 14 k-points): 95 s on 16 vCPUs (AMD EPYC).", "Together these used 17 vCPU-hours."]}}